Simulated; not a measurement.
{"formula": "ScSiTe3", "space_group": "P-31m", "property": "point defect", "of": {"defect": "Te vacancy"}, "method": {"name": "HSE06 supercell at one k-point, with the atoms held where r²SCAN+rVV10 left them after a search in PBEsol, and corrected for its size", "program": "VASP 6.6.1, with our DFT code for the band gap and the permittivities, and pydefect 0.10.1 for the correction", "known_error": "Seven anion vacancies' levels were 0.5 eV from measured ones on average."}, "notes": ["Charges from +2 to −2 were calculated, in a supercell of 50 atoms whose images lie 10.0 Å apart. There, at one mean-value k-point, away from Γ, VASP relaxed 14 defect structures with PBEsol, and then, with r²SCAN+rVV10, the best at each charge that the defect held. A relaxation stops, often at its first step in the second functional, once it is predicted to gain under 4 meV more in the first or 8 meV in the second, and that gain is counted. One that runs out of steps may have up to 50 meV left. The size correction (after Kumagai and Oba) uses a static permittivity of 7.0 to 15.7 by axis.", "Only the nearest neighbours are listed, so longer bonds may be left out.", "The remaining notes are on the crystal's structure and ground state.", "Without spin–orbit coupling, a narrow gap in r²SCAN+rVV10 of a compound of Sb, Te, Hg or Tl can be too wide as well as too narrow.", "With spin–orbit coupling a gap in r²SCAN+rVV10 is usually too narrow, so it needn't be nearer the real one than the gap without."], "values": {"host_band_gap_eV": 1.24, "stable_charges": [2, 0], "transition_levels": [{"charges": "+2/0", "above_valence_band_eV": 0.53, "below_conduction_band_eV": 0.71}]}, "structure": {"cell": {"a": 7.023, "c": 7.161}, "sites": [["Sc", "2c", "1/3", "2/3", 0], ["Si", "2e", 0, 0, 0.1596], ["Te", "6k", 0.3433, 0, 0.2591]], "relaxed_in": "r²SCAN+rVV10", "starting_structure": "a guess, made by putting other elements into another crystal's structure, and relaxing or resizing it with learned potentials"}, "ground_state": {"method": "r²SCAN+rVV10", "program": "our DFT code", "energy_above_hull_meV_per_atom": 0, "magnetic_order": "none"}, "notes_on_the_results": {"notes": ["VASP then ran HSE06 on three of the defect's structures and on the perfect cell, with the atoms held. Those are the states that were stable in r²SCAN or might become so, and the hybrid hasn't tested any other charge. The valence-band top is the perfect cell's highest level, moved by r²SCAN's step from its k-point to the true top, and the gap of 1.2 eV is HSE06's by our DFT code. These values leave out spin–orbit coupling, which narrows the ground state's gap by 0.24 eV.", "As the Fermi level rises through the gap, the defect's charge goes from +2 to 0. (+2/0) lies 0.53 eV above the valence-band top and 0.71 eV below the conduction-band bottom. It takes more than one electron at once (negative U), and there the charge +1 lies 0.15 eV higher. No negative state was found to be stable in the gap.", "Counting from the valence-band top, the study from r²SCAN+rVV10's energies, in the same gap, has (+2/0) at 0.42 eV.", "At a charge of 0, its nearest Si (at first 2.51 Å away) moves about 0.55 Å inwards, and its 2 nearest Sc (at first 2.96 Å away) move about 0.2 Å outwards. At a charge of +2, one Si atom nearby moves 1.0 Å away from the site, and then has 1 Si at 2.27 Å and 3 Te at 2.47 to 2.74 Å."]}, "run_times": {"this_property": ["Our DFT code, r²SCAN single point, 2 runs (10 atoms): 10 s (150 k-points) and 14 s (4×4×4 k-mesh) on 4 vCPUs.", "Our DFT code, r²SCAN single point with band energies (10 atoms, 81 k-points, bands at 66 k-points): 8 s on 16 vCPUs (AMD EPYC).", "Our DFT code, r²SCAN single point with band energies, 4 runs (10 atoms): from 11 s (4×4×4 k-mesh, bands at 4 k-points) to 22 s (81 k-points, bands at 35 k-points) on 4 vCPUs, summing to 62 s.", "Our DFT code, HSE06 single point with band energies (10 atoms, 4×4×4 k-mesh, bands at 4 k-points): 1.7 min on 16 vCPUs (AMD EPYC).", "Our DFT code, r²SCAN DFPT Γ-point phonons, permittivity and Born charges with their ground state (10 atoms, 81 k-points, further k-points of its own for the field's response): 59 s on 16 vCPUs (AMD EPYC).", "pydefect, finite-size charge corrections, 15 runs: 2 to 4 s each on 4 vCPUs, summing to 36 s.", "Its runs, timed or not, include those on the perfect crystal, and the semilocal search for the defect's structures."]}}